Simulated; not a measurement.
{"formula": "BaSr2CaSb2O", "space_group": "I4mm", "property": "spin–orbit splittings at the band edges", "method": {"name": "r²SCAN with spin–orbit coupling", "program": "dft", "known_error": "In our tests on 11 semiconductors with no atom heavier than tellurium, r²SCAN's split-off energies were typically 5% under the measured ones (in Carrier and Wei, arXiv:cond-mat/0403409), while its gaps are usually too narrow, and its spin splittings have had only one test against measurement (Sakano et al., arXiv:1205.3005)."}, "notes": ["The bands, and so the gap, were made self-consistent with spin–orbit coupling, with no atom moved.", "Coordinates of k are in the reciprocal axes of the conventional cell.", "The remaining notes are on the crystal's structure and ground state.", "The gap in r²SCAN+rVV10 is typically 20 to 30% too narrow, by our tests.", "With spin–orbit coupling a gap in r²SCAN+rVV10 is usually too narrow, so it needn't be nearer the real one than the gap without."], "values": {"r²SCAN_gap_without_the_coupling_eV": 1.23, "r²SCAN_gap_with_the_coupling_eV": 1.04, "valence_top_at": "zone-boundary point k = (0, 0, 1)", "conduction_bottom_at": "zone-boundary point k = (0, 0, 1)", "valence_spin_splitting_meV": 0, "valence_spin_splitting_coefficient_α_eV_Å": "under 0.05", "conduction_spin_splitting_meV": 0, "conduction_spin_splitting_coefficient_α_eV_Å": "under 0.05"}, "structure": {"cell": {"a": 4.958, "c": 17.539}, "sites": [["Ba", "2a", 0, 0, 0], ["Sr", "4b", 0, 0.5, 0.182], ["Ca", "2a", 0, 0, 0.336], ["Sb", "2a", 0, 0, 0.5421], ["Sb", "2a", 0, 0, 0.8123], ["O", "2a", 0, 0, 0.2039]], "relaxed_in": "r²SCAN+rVV10", "starting_structure": "a calculated one from the Open Quantum Materials Database"}, "ground_state": {"method": "r²SCAN+rVV10", "program": "dft", "energy_above_hull_meV_per_atom": 80, "magnetic_order": "none"}, "notes_on_the_results": {"notes": ["Without the coupling, neither edge is a threefold level that lies clear of the other bands, so no split-off energy is given.", "Spins at the valence edge: the band's two branches lie within 1 meV of each other. Near the zone-boundary point k = (0, 0, 1) they have no splitting that is linear in k, or one with a coefficient under 0.05 eV Å.", "Spins at the conduction edge: the band's two branches lie within 1 meV of each other. Near the zone-boundary point k = (0, 0, 1) they have no splitting that is linear in k, or one with a coefficient under 0.05 eV Å."]}, "run_times": {"this_property": ["r²SCAN single point, 2 runs (7 atoms): 9 s (75 k-points) and 12 s (243 k-points) on 4 vCPUs (AMD EPYC).", "r²SCAN single point with band energies, 6 runs (7 atoms, 75 k-points): from 7 s (bands at 6 k-points) to 14 s (bands at 50 k-points) on 4 vCPUs (AMD EPYC), summing to 57 s.", "r²SCAN+SOC single point with band energies (7 atoms, 75 k-points, with a search for the band edges over many further k-points): 19 s on 16 vCPUs (AMD EPYC).", "Together these used 10 vCPU-minutes."]}}